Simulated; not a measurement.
{"material": "amorphous In₇₀Mg₃₀ oxide", "nominal_atomic_percent": {"In": 29.79, "Mg": 12.77, "O": 57.45}, "how_its_cells_were_made": "The learned potential PET-MAD-S 1.6 cooled 6 melts of about 101 atoms (starting temperature 3000 to 3600 K) at 68 to 210 K/ps, with its pressure corrected to DFT's, to 45% of their starting temperature, and then to 300 K in a few ps. VASP, in r²SCAN+rVV10 without spin, then relaxed each glass's atoms and volume at 0 K. Springs kept the hot anions from pairing. So fast a quench leaves more disorder than a real glass has, and the composition may really crystallise or unmix.", "cell": "Number 6 of 6. One cell's values scatter about the glass's.", "atoms_in_the_cell": {"In": 30, "Mg": 13, "O": 58}, "structure": {"method": "A learned potential's quench, last relaxed in r²SCAN+rVV10 by our DFT code.", "cubic_cell_side_angstrom": 10.833, "positions_angstrom": {"In": [[10.55, 7.59, 6.25], [10.46, 7.36, 9.38], [2.14, 2.05, 8.78], [7.37, 3.46, 10.21], [9.06, 1.64, 3.1], [5.44, 5.18, 5.14], [7.81, 9.32, 7.16], [1.33, 9.94, 4.11], [4.77, 7.34, 1.95], [7.23, 8.03, 10.47], [1.82, 4.44, 10.79], [9.72, 9.7, 1.32], [1.61, 1.81, 2.82], [1.6, 7.21, 1.92], [5.97, 1.95, 4.23], [4.97, 7.77, 7.34], [7.47, 0.34, 10.23], [7.96, 7.2, 3.83], [10.74, 1.72, 6.3], [9.59, 5.89, 1.14], [6.74, 10.29, 2.26], [6.91, 4.5, 2.32], [7.84, 5.83, 7.84], [4.76, 10.75, 9.03], [3.27, 4.55, 2.68], [5.19, 2.89, 7.8], [4.47, 2.26, 0.47], [2.77, 7.62, 9.7], [2.74, 5.24, 7.29], [4.71, 10.03, 4.89]], "Mg": [[4.0, 10.35, 1.51], [10.81, 4.15, 3.34], [10.19, 2.04, 0.11], [2.59, 7.34, 4.92], [10.73, 4.19, 8.07], [9.28, 10.13, 4.92], [2.82, 2.51, 5.53], [8.32, 3.63, 5.53], [8.01, 1.65, 7.55], [10.45, 10.26, 8.95], [4.85, 5.27, 10.18], [1.75, 10.18, 0.16], [1.94, 9.83, 7.17]], "O": [[2.73, 2.96, 1.37], [9.32, 3.15, 7.22], [5.05, 3.88, 3.54], [8.73, 9.47, 10.22], [2.16, 10.7, 2.25], [10.18, 10.55, 3.24], [1.53, 3.4, 7.12], [1.44, 1.14, 4.89], [0.32, 9.57, 5.91], [6.68, 2.54, 6.32], [9.88, 5.96, 7.62], [4.17, 6.58, 5.88], [3.32, 0.51, 10.53], [3.54, 3.58, 9.5], [6.2, 6.29, 3.26], [6.77, 10.8, 8.23], [0.97, 7.89, 3.75], [8.74, 8.28, 5.35], [1.18, 8.95, 9.28], [1.29, 6.0, 9.4], [3.29, 6.59, 3.21], [10.69, 7.8, 0.8], [9.96, 2.84, 4.64], [5.86, 1.87, 9.73], [7.98, 8.5, 2.06], [4.02, 6.32, 8.65], [4.11, 3.93, 6.33], [10.65, 2.52, 2.0], [2.93, 9.23, 5.46], [7.41, 5.46, 5.79], [4.98, 9.23, 2.9], [9.12, 5.61, 3.16], [1.51, 6.62, 6.38], [5.9, 9.83, 0.08], [1.92, 3.66, 3.96], [4.21, 1.17, 4.8], [7.58, 3.09, 3.64], [0.02, 0.17, 0.01], [5.27, 1.06, 2.04], [5.8, 6.77, 0.3], [6.41, 4.55, 8.72], [7.45, 0.27, 4.08], [0.54, 3.16, 9.78], [3.8, 1.28, 7.7], [8.53, 4.06, 0.94], [9.02, 0.32, 6.58], [5.72, 3.97, 0.68], [3.69, 9.11, 8.31], [8.66, 1.92, 9.57], [9.66, 8.66, 7.94], [6.87, 7.66, 8.3], [2.97, 8.53, 0.78], [8.28, 0.66, 1.34], [3.32, 5.73, 0.72], [6.05, 8.98, 6.0], [0.71, 5.24, 1.68], [8.69, 6.41, 10.14], [0.89, 0.62, 7.92]]}}, "density": {"method": "The volume that VASP's r²SCAN+rVV10 gave after the learned potential's quench.", "known_error": "It was 4% from the measured density (root mean square) in 45 oxide glasses and dense films.", "g_per_cm3": 6.12}, "thermal_conductivity": {"method": "Calculated by the harmonic theory of Allen and Feldman, in r²SCAN+rVV10 without spin, by our plane-wave PAW DFT code. That relaxed the cell's atoms again at its volume, to 0.003 eV/Å, and found its force constants by perturbation theory, at 500 eV and Γ. They were interpolated to 4×4×4 wavevectors, with the long-ranged forces of the Born charges. A mode's diffusivity sums its couplings to the others by the heat flux, and we gave that sum's delta function a Gaussian's standard deviation of 1.1 meV, which is four spacings of the lower half of the modes. The modes have Bose–Einstein statistics, and the structure is frozen at every temperature. Anharmonicity, the long free paths of sound waves, any electrons' heat and a film's interfaces are left out.", "known_error": "It usually reads low, and it failed its check on films. For about 55 bulk oxide glasses at room temperature, it gave a median 0.8 of the measured value, and 0.65 to 1.1 for eight in ten. About a quarter of those were measured as diffusivities, which we multiplied by our own heat capacities. For 19 oxide and nitride films the median was 0.8 too, but that range was 0.5 to 1.6, and it predicted the changes between one laboratory's films no better than assuming none. In–Zn and In–Ga–Zn oxides read 0.45 to 0.75, and no oxide of Hf or Zr could be checked. Other temperatures are nearly unchecked, and the cold values can be much lower still, as Si₃N₄'s was at 100 K.", "cautions": ["Some of these results are doubtful; see the notes after them."], "at_300_k_w_per_m_k": 0.81, "along_x_y_and_z_at_300_k_w_per_m_k": [0.875, 0.781, 0.775], "by_temperature_w_per_m_k": {"100 K": 0.425, "150 K": 0.576, "200 K": 0.685, "250 K": 0.759, "300 K": 0.81, "400 K": 0.871, "500 K": 0.903, "600 K": 0.922}, "notes_on_the_results": {"cautions": ["In this cell, the Bragg reflections are near or over our limit for a glass, so there may be some crystalline order."]}}, "dielectric_response": {"method": "Perturbation theory in r²SCAN+rVV10 by our DFT code, on a shifted 2×2×2 mesh, with the ions' part from the harmonic modes at Γ. One soft mode can dominate that part in a cell.", "known_error": "These weren't themselves checked against measurements. In 356 oxide cells both constants were a median 2% above those of a method in VASP, whose static constant erred by about 25% against measured oxides. That one was 1.6 to 1.8 times too high for five of nine films with much La or Zr, and only 0.4 to 0.6 of the four highest measured constants, those of Nb₂O₅, SrTa₂O₆, LaLuO₃ and a bismuth borate.", "electronic_dielectric_constant": 4.18, "static_dielectric_constant": 16.8, "mean_born_charges_e": {"In": 3.17, "Mg": 2.1, "O": -2.11}}, "notes_on_the_results": {"remarks": ["2 of the 6 melts showed Bragg peaks at first, and ended amorphous only when cooled again, faster."]}, "run_times": ["r²SCAN+rVV10 relaxation, perturbation theory with a field and Allen–Feldman sums in our DFT code (101 atoms): 665 s on 16 vCPUs (AMD EPYC)."]}